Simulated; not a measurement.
{"material": "amorphous Hf₈₈Ta₁₂ oxide", "family": "amorphous high-κ oxides", "design": {"base": "Hf", "second": "Ta", "second_percent": 12, "third": null, "third_percent": 0, "fourth": null, "fourth_percent": 0, "nitrogen": 0}, "nominal_atomic_percent": {"Hf": 28.76, "O": 67.32, "Ta": 3.92}, "method": "The learned potential PET-MAD-S 1.6 cooled 6 melts of about 101 atoms (starting temperature 4100 to 4500 K) at 91 to 300 K/ps, with its pressure corrected to DFT's, to 45% of their starting temperature, and then to 300 K in a few ps. r²SCAN+rVV10 then relaxed each glass's atoms and volume at 0 K. Springs kept the hot anions from pairing. So fast a quench leaves more disorder than a real glass has, and the composition may really crystallise or unmix. VASP then calculated the cells in r²SCAN+rVV10 at one k-point, without spin. A cell counts as relaxed if no force is over 0.15 eV/Å. A learned potential proposes how the ions follow a strain or a field, and directions in which it slides are pinned. That can leave one cell's modulus a fifth too high. The moduli are Voigt's averages, an upper bound. Neighbours are counted within 1.32 times the cation's usual distance to its three nearest anions, and their means are over the cations. The mean bond length averages each kind of bond's median. The formation energy is from the elements' crystals and molecules, whose runs had their own cutoff and k-meshes, with no correction. The electrons' responses are plain r²SCAN's. The spectrum is of independent electrons on a finer mesh, with the empty bands raised by HSE06's shift. Tauc's line is fitted where α is 30,000 to 200,000 per cm, and no gap is given where it ends well below the cells' lowest transitions. The index is at 633 nm, from ε∞ in a finite field, with that spectrum's dispersion.", "check_against_measurements": {"summary": "Against measurements on dense films and bulk glasses of oxides and oxynitrides, this method's mean error, and its root-mean-square error in a change, were: density 1% low and 5% (45 cases); Young's modulus 18% low and 21% (29 cases); index 1% high and 3% (34 cases); dielectric constant κ 3% low and 37% (76 cases); Tauc gap 13% low and 23% (31 cases, and 1 with no value). Over amorphous materials of all sorts, they were 1% high and 2% for 50 bond lengths, and 1% high and 13% for 53 coordination numbers. No formation energy or thermal conductivity was compared.", "properties": {"density": {"bar": "met", "least_change_taken_as_resolved": "12%"}, "Young's modulus": {"bar": "missed, with an error in a change of 21% (23% among films), against a bar of 11% and 64% for predicting no change", "least_change_taken_as_resolved": "26%"}, "refractive index": {"bar": "missed, with an error in a change of 4.1% among films, against a bar of 3.5% and 19% for predicting no change", "least_change_taken_as_resolved": "7%"}, "dielectric constant κ": {"bar": "missed, with an error in a change of 37% (45% among films), against a bar of 15% and 90% for predicting no change", "least_change_taken_as_resolved": "57%"}, "Tauc gap": {"bar": "missed, with an error in a change of 23%, against a bar of 9% and 39% for predicting no change", "least_change_taken_as_resolved": "26%"}, "mean bond length": {"bar": "missed, with an error in a change of 2.7% among films, against a bar of 2% and 22% for predicting no change", "least_change_taken_as_resolved": "4%"}, "mean coordination number": {"bar": "missed, with an error in a change of 13% (15% among films), against a bar of 10% and 69% for predicting no change", "least_change_taken_as_resolved": "17%"}}}, "density_g_per_cm3": {"mean": 9.312, "standard_error": 0.061, "cells": 6}, "youngs_modulus_gpa": {"mean": 145.288, "standard_error": 2.996, "cells": 6}, "refractive_index": {"mean": 2.108, "standard_error": 0.007, "cells": 4}, "static_dielectric_constant": {"mean": 20.105, "standard_error": 0.647, "cells": 4}, "tauc_gap_ev": {"mean": 5.011, "standard_error": 0.084, "cells": 4}, "mean_coordination": {"mean": 6.414, "standard_error": 0.049, "cells": 6}, "mean_bond_length_angstrom": {"mean": 2.095, "standard_error": 0.002, "cells": 6}, "formation_energy_ev_per_atom": {"mean": -3.631, "standard_error": 0.002, "cells": 6}, "reuss_lower_bound_on_youngs_modulus_gpa": 120.96, "neighbours": {"Hf": {"O": {"number": 6.46, "median_distance_angstrom": 2.109}}, "O": {"Hf": {"number": 2.755, "median_distance_angstrom": 2.109}, "Ta": {"number": 0.358, "median_distance_angstrom": 1.99}}, "Ta": {"O": {"number": 6.083, "median_distance_angstrom": 1.99}}}, "spectrum": {"note": "Near and below the gap it includes the defect states that so fast a quench leaves.", "photon_energy_ev": [4.0, 4.5, 5.0, 5.5, 6.0, 6.5, 7.0, 7.5, 8.0], "epsilon_2": [0.0, 0.001, 0.04, 0.289, 0.982, 2.093, 3.464, 4.641, 5.254]}, "notes_on_the_results": {"remarks": ["1 of the 6 melts showed Bragg peaks at first, and ended amorphous only when cooled again, faster.", "HSE06's highest filled and lowest empty levels at Γ, which may be a defect's, lie 5.13, 4.89, 4.52, 4.92 eV apart in the cells. It puts the six levels on each side of the gap 1.09 eV further apart, on average, than r²SCAN does.", "Tauc's line is fitted to the cells' mean r²SCAN spectrum of independent electrons, raised by that much, where α is 30,000 to 200,000 cm⁻¹. α first reaches 10,000 cm⁻¹ at 5.20 eV and 100,000 cm⁻¹ at 5.95 eV.", "The cells' own indices are 2.103, 2.125, 2.092, 2.113, and those cells' mean density is 9.328 g/cm³."]}, "run_times": ["melt and quench on the learned potential PET-MAD-S 1.6 (with VASP's single points, to correct its pressure), 6 runs (101 atoms): 5,211 to 10,209 s each on 4 vCPUs (AMD EPYC, Intel Xeon).", "r²SCAN+rVV10 relaxation in VASP, 6 runs (101 atoms): 393 to 1,089 s each on 16 vCPUs (AMD EPYC).", "r²SCAN response to a field in VASP, 4 runs (101 atoms): 1,624 to 1,939 s each on 16 vCPUs (AMD EPYC).", "r²SCAN+rVV10 force constants in VASP, 4 runs (101 atoms): 572 to 744 s each on 16 vCPUs (AMD EPYC).", "r²SCAN+rVV10 elastic constants in VASP, 6 runs (101 atoms): 815 to 1,511 s each on 16 vCPUs (AMD EPYC).", "HSE06 levels in VASP, 4 runs (101 atoms): 273 to 450 s each on 16 vCPUs (AMD EPYC).", "r²SCAN optical spectrum in VASP, 4 runs (101 atoms): 448 to 874 s each on 16 vCPUs (AMD EPYC, Intel Xeon)."]}